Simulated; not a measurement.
{"formula": "BaAl2O(BO3)2", "space_group": "R32", "property": "point defect", "of": {"defect": "Si on B's site"}, "method": {"name": "r²SCAN supercell at one k-point, searched from several starting structures in PBEsol, corrected for its size, and set against HSE06's band edges", "program": "VASP 6.6.1, with our DFT code for the band edges and the permittivity, and pydefect 0.10.1 for the correction", "known_error": "Twenty donors' levels were 0.15 eV from measured ones on average, but the seven deeper than 0.1 eV were 0.4 off and the worst 1.4; formation energies were 0.5 eV off for Schottky and Frenkel pairs, nearly all in halides, and a like calculation of neutral oxygen vacancies was 0.8 eV off."}, "notes": ["Charges from +1 to −1 were calculated, in a supercell of 48 atoms whose images lie 10.0 Å apart. There, at one mean-value k-point, away from Γ, VASP relaxed ten defect structures with PBEsol, and then, with r²SCAN, the best at each charge that the defect held. A relaxation stops, often at its first step in the second functional, once it is predicted to gain under 4 meV more in the first or 8 meV in the second, and that gain is counted. One that runs out of steps may have up to 50 meV left. The size correction (after Kumagai and Oba) uses a static permittivity of 4.9 to 6.2 by axis.", "The remaining notes are on the crystal's structure and ground state.", "The gap in r²SCAN is typically 20 to 30% too narrow, by our tests."], "caution": "Some of these results are doubtful; see the notes after them.", "structure": {"cell": {"a": 5.022, "c": 24.519}, "sites": [["Ba", "3a", 0, 0, 0], ["Al", "6c", 0, 0, 0.4315], ["B", "6c", 0, 0, 0.2632], ["O", "3b", 0, 0, 0.5], ["O", "18f", 0.0269, 0.5748, 0.9328]], "relaxed_in": "r²SCAN", "starting_structure": "a calculated one from the Materials Project"}, "values": {"host_band_gap_eV": 6.39, "stable_charges": [1, 0, -1], "transition_levels": [{"charges": "+1/0", "above_valence_band_eV": 3.21, "below_conduction_band_eV": 3.17}, {"charges": "0/-1", "above_valence_band_eV": 4.57, "below_conduction_band_eV": 1.82}], "formation_energy_with_fermi_level_at_valence_band_top_eV": {"+1": -1.13, "0": 2.09, "-1": 6.66}, "formation_energy_with_fermi_level_in_mid_gap_eV": 2.07, "growth_for_these_energies": {"favours_the_defect": "most", "chemical_potentials_from_elements_at_0_K_eV": {"Si": -0.81, "B": -0.15}, "in_equilibrium_with": ["the phases into which the crystal would decompose, in its place", "solid Al₂O₃ from the Materials Project", "solid Ba₇Al₆₄O₁₀₃ from the Materials Project", "solid Ba₆Al₄(B₆O₁₃)(B₆O₁₄)(BO₃)₂", "solid B₆O from the Materials Project", "solid BaAl₂Si₂O₈ from the Materials Project"]}, "unpaired_electrons": {"+1": 0, "0": 1, "-1": 0}, "capture_of_a_carrier": {"charge_before": 0, "captures": "hole", "zero_phonon_line_eV": 3.21, "relaxation_energy_eV": 2.0, "mean_phonon_energy_meV": 58, "huang_rhys_factor": null, "classical_barrier_to_nonradiative_capture_eV": 0.19, "emission_peak_if_radiative_eV": 1.22, "emission_width_at_300_K_eV": 0.89}}, "ground_state": {"method": "r²SCAN", "program": "our DFT code", "energy_above_hull_meV_per_atom": 18, "magnetic_order": "none"}, "notes_on_the_results": {"notes": ["Aligned by the mean electrostatic potential, HSE06's valence-band top lies 0.82 eV below r²SCAN's, and its conduction-band bottom 0.31 eV above r²SCAN's, whose gap is 5.26 eV with the supercell's settings. Unless it is said below, a deep level stays put while those edges move, so its depth changes by that edge's shift.", "At a charge of +1, it has 3 O at 1.56 Å, where B had 3 O at 1.37 Å. At a charge of 0, with one unpaired electron and 54% of the atoms' spin on one Si, it has 3 O at 1.63 Å, where B had 3 O at 1.37 Å, and lies 0.7 Å off the site. At a charge of −1, it has 3 O at 1.72 Å, where B had 3 O at 1.37 Å, and lies 0.9 Å off the site.", "These energies put the crystal 18 meV per atom above its competing phases of other formulas, which is within the functional's error, so it is taken as level with them, which narrows the chemical potentials' range or fixes them.", "At a charge of 0 the defect can capture a hole from the valence-band top, which frees 3.21 eV. The atoms then move, by 7.6 amu^½ Å in mass-weighted distance, and give 2.00 eV to phonons, so the emission peaks at 1.22 eV. Of that relaxation, 0.56 eV is the correction for the cell's size, mostly for the ions' polarisation beyond it. The motion and its forces are only those within the cell. By the forces that set off that motion, the phonons' mean energy is 58 meV, and so the Huang–Rhys factor is 35. That makes the band 0.80 eV wide at half its height in the cold, and 0.89 eV at 300 K. The two states' parabolas cross 0.19 eV up, which is the classical barrier to capture without light. Any error in HSE06's gap passes into these energies. Stiff modes rule the phonons' mean energy, and far softer ones the atoms' motion, so that Huang–Rhys factor can't be trusted. The hole is taken from its band's edge, though by this method it first traps itself in this crystal, by 1.17 eV, which would lower the zero-phonon line by as much. In our tests in GaN, this method's emission peaks were 0.15 to 0.9 eV too low.", "O₂ is taken as no richer than at 1000 K and 1 bar, and all else is at 0 K. With the Fermi level less than 1.13 eV above the valence-band top its energy is below zero, so it would form until it had pushed the Fermi level back.", "Only the nearest neighbours are listed, so longer bonds may be left out. HSE06 often makes so wide a gap too narrow, by a few tenths of an eV or, in the widest, by over 2 eV, so levels may lie further from one edge or both than is given, and one just inside the true gap may be missed. The edges' error also passes into the formation energies of charged states, and of those with a shallow or localised carrier."]}, "run_times": {"this_property": ["Our DFT code, r²SCAN single point (12 atoms, 64 k-points): 7 s on 4 vCPUs (AMD EPYC).", "Our DFT code, HSE06 single point with band energies (12 atoms, 32 k-points, bands at 1 k-point): 22 s on 16 vCPUs (AMD EPYC).", "Our DFT code, r²SCAN single point with band energies (12 atoms, 108 k-points, bands at 4 k-points): 10 s on 4 vCPUs (AMD EPYC).", "Our DFT code, r²SCAN DFPT Γ-point phonons, permittivity and Born charges with their ground state (12 atoms, 64 k-points, further k-points of its own for the field's response): 19 s on 16 vCPUs (AMD EPYC).", "pydefect, finite-size charge corrections, 11 runs: 2 to 3 s each on 4 vCPUs, summing to 29 s.", "Its runs, timed or not, include those on the perfect crystal, and any on an element, but not those behind its hull of competing phases."]}}